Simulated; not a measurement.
{"formula": "Ag4AuSn", "space_group": "Amm2", "property": "plasma frequency and Fermi velocity", "method": {"name": "r²SCAN", "program": "The DFT code and BoltzTraP2 26.3.1", "known_error": "In our tests on 28 metals, its plasma frequencies missed the measured ones by 13% in the median and were mostly too high, most of all in the magnets Fe and FeSn, at 1.7 and 2.6 times the measured."}, "notes": ["BoltzTraP2 interpolated the bands from 1990 irreducible k-points. The sums over the Fermi surface are at 300 K, without spin–orbit coupling. The plasma frequency is Drude's, unscreened. All electrons are taken to have one mean free path λ, which isn't calculated. Correlations that make electrons heavier are left out."], "values": {"plasma_frequency_eV": 6.41, "rms_fermi_velocity_1e5_m_per_s": 10.7, "resistivity_times_mean_free_path_1e-16_ohm_m2": 13.5, "lowest_plasma_frequency_eV": 5.7, "highest_plasma_frequency_eV": 6.97, "resistivity_times_mean_free_path_along_best_axis_1e-16_ohm_m2": 11.3, "resistivity_times_mean_free_path_along_worst_axis_1e-16_ohm_m2": 16.3}, "structure": {"cell": {"a": 4.753, "b": 3.078, "c": 15.166}, "sites": [["Ag", "2a", 0, 0, 0], ["Ag", "2a", 0, 0, 0.3266], ["Ag", "2b", 0.5, 0, 0.1153], ["Ag", "2b", 0.5, 0, 0.7746], ["Au", "2a", 0, 0, 0.665], ["Sn", "2b", 0.5, 0, 0.4439]], "relaxed_in": "r²SCAN", "starting_structure": "a calculated one from the Alexandria database"}, "ground_state": {"method": "r²SCAN", "program": "dft", "energy_above_hull_meV_per_atom": 66, "magnetic_order": "none"}, "notes_on_the_results": {"notes": ["The plasma frequency is 6.97 eV along b, 6.49 along a and 5.70 along c, with a root mean square of 6.41. On their own k-mesh, these sums have 0.25 states per eV and atom at the Fermi level.", "The resistivity times λ is 11.3 × 10⁻¹⁶ Ω m² along b, 13.6 along a and 16.3 along c, with a harmonic mean of 13.5."]}, "run_times": {"this_property": ["r²SCAN single point with band energies (6 atoms, 400 k-points, bands at 128 k-points): 26 s on 4 vCPUs (AMD EPYC).", "r²SCAN single point with band energies, 7 runs (6 atoms, 400 k-points): from 12 s (bands at 307 k-points) to 24 s (bands at 995 k-points) on 16 vCPUs (AMD EPYC), summing to 2.0 min.", "BoltzTraP2, band interpolation and Boltzmann transport, 4 runs (6 atoms, 5 bands): from 10 s (128 irreducible k-points) to 29 s (1,990 irreducible k-points) on 4 vCPUs (AMD EPYC), summing to 69 s.", "Together these used 39 vCPU-minutes."]}}